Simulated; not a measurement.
{"formula": "Mg3IrH5", "space_group": "C2", "property": "refractive index and optical absorption", "method": {"name": "r²SCAN by independent particles, moved to HSE06's gap, without excitons, local fields, phonons or spin–orbit coupling", "program": "dft", "known_error": "In our tests on 54 crystals with direct gaps over 1.2 eV, it missed the refractive index measured below the gap by 3% on average, while Abbe numbers were about a quarter too high, and absorption near the edge was often only half the measured."}, "notes": ["If p, d or f levels of Ir form a band edge, spin–orbit coupling mixes them, which can shrink the spread between polarisations.", "The onsets share the error of HSE06's gap. In our tests on nine compounds of Pd, Pt or Ir without moments, none an oxide, fluoride or chloride, HSE06 missed the measured gap by 0.3 eV on average, either way.", "Coordinates of k are in the reciprocal axes of the conventional cell."], "caution": "The crystal's structure or ground state is in some doubt; see the notes after the results.", "structure": {"cell": {"a": 8.374, "b": 4.827, "c": 5.434, "beta": 116.61}, "sites": [["Mg", "2a", 0, 0, 0], ["Mg", "4c", 0.1403, 0.5262, 0.3845], ["Ir", "2b", 0, 0.0449, 0.5], ["H", "2a", 0, 0.5819, 0], ["H", "4c", 0.1316, 0.279, 0.7232], ["H", "4c", 0.1356, 0.8082, 0.7123]], "relaxed_in": "r²SCAN", "starting_structure": "a calculated one from the Alexandria database"}, "values": {"refractive_index_at_long_wavelengths": 2.66, "electronic_permittivity": 7.17, "refractive_index_at_589_nm": 3.16, "refractive_index_at_589_nm_by_polarisation": {"at 47° from c": 2.65, "along b": 3.01, "at 20° from a": 3.79}, "birefringence_at_long_wavelengths": 0.624, "birefringence_at_589_nm": 1.142, "abbe_number": null, "onset_of_direct_absorption_at_1_per_μm_eV": 1.8, "onset_above_band_gap_eV": 1.4, "onset_of_direct_absorption_at_10_per_μm_eV": 2.0, "direct_absorption_at_589_nm_per_μm": 14, "efficiency_of_an_ideal_solar_cell_0.5_μm_thick_by_direct_absorption_percent": 2.2}, "ground_state": {"method": "r²SCAN", "program": "dft", "energy_above_hull_meV_per_atom": 16, "magnetic_order": "none"}, "notes_on_the_results": {"notes": ["Every transition is moved up by 0.30 eV, which makes the least direct gap 1.80 eV, as in HSE06. The band gap in HSE06 is 0.40 eV, and without phonons nothing is absorbed between the two.", "The transition across r²SCAN's least direct gap, at a point near k = (0.16, 0.18, −0.1), is allowed: its Kane energy 2|p|²/m is 1.60 eV, as a mean over polarisations.", "Some polarisation reaches 1 per μm at 1.80 eV, and at 1.97 eV all of them do, a spread of 0.17 eV. The first polarisation lies at 25° from c and the last at 54° from a, 88° apart.", "Up to 9 eV, the mean ε₂, smoothed by 0.1 eV, has peaks of 6.1 at 3.5 eV and 6.5 at 6.7 eV.", "Light of 589 nm lies above the direct gap, so the index there is the real part of a complex one, which we haven't tested and which can change fast with the wavelength. The mean index doesn't rise from 656 nm to 486, where it is 3.34 and 2.99, so it has no Abbe number.", "The mean indices, the absorption, its onsets and the efficiency are from n and k averaged over the three principal polarisations, whose permittivities are the eigenvalues of the complex tensor. The electronic permittivity is the mean of those eigenvalues in the static limit, and so needn't be the mean index squared. At 589 nm the three polarisations have indices of 2.69, 3.01 and 3.79, and coefficients 4πk/λ of 1.9, 4.8 and 35 per μm. The principal polarisations aren't all linear here, so their indices differ from those of linear ones, which give the birefringence. The onsets that are given for single polarisations are for linear ones, which needn't be these. Where the polarisations differ much, a real film or powder can be far from their mean, depending on its grains' size and orientation.", "Sunlight (AM1.5G) offers 67.0 mA/cm² above the band gap of 0.40 eV, of which a film 500 nm thick on a mirror, with no reflection at its front, absorbs 19.6 by direct transitions. With only the radiative loss of a perfect absorber with that gap, a film's efficiency would be 2.2%. With so indirect a gap a real film also absorbs with a phonon's help, as silicon does, and could be far more efficient.", "The remaining notes are on the crystal's structure and ground state.", "In r²SCAN, a gap as narrow as this crystal's is often half the real one, or less."]}, "run_times": {"this_property": ["HSE06 single point with band energies (9 atoms, 180 k-points, bands at 6 k-points): 35 s on 16 vCPUs (Intel Xeon).", "HSE06 single point (9 atoms, 180 k-points): 22 s on 16 vCPUs (Intel Xeon).", "r²SCAN single point with independent-particle optics (9 atoms, 384 k-points, 55 bands, k·p interpolation between the k-points): 36 s on 4 vCPUs (AMD EPYC).", "r²SCAN single point with independent-particle optics (9 atoms, 384 k-points, 1 k-point for the optics, 18 empty bands): 16 s on 4 vCPUs (AMD EPYC).", "Together these used 19 vCPU-minutes."]}}